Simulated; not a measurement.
{"molecule": "Ru(acac)2(CO)", "what": "The cross section and rate for the ionisation of bis(acetylacetonato)(carbonyl)ruthenium by electrons, with its polarisability, in the gas", "formula": "C11H14O5Ru", "ligands": {"acac": "acetylacetonato", "CO": "carbonyl"}, "about": "Each species is calculated as one molecule in vacuum, in its lowest form found. Molecules are chosen to fill series, and some have never been made.", "series": ["The ions of Ru(CO)X2, in the gas", "The ions of Ru(acac)ₙ(CO), in the gas", "The ions of Ru(acac)2(CO)ₙ, in the gas"], "method": {"structure": "The lowest form found of the neutral, a singlet, from starts that the learned potential OrbMol-v2 proposed. It was relaxed in ωB97X-D3(BJ), in PySCF.", "cross_section": "The binary-encounter-Bethe (BEB) model of Kim and Rudd (Phys. Rev. A 50, 3954), a formula with no fitted constant, on the binding and kinetic energies of Hartree–Fock orbitals from PySCF 2.15.1. Those are in def2-TZVP. The level with the largest share (94%) of the orbital that ωB97X-D3(BJ)'s ion lacks is moved to ωB97M-V's vertical ionisation energy, as is any that lies above that, and the others keep Hartree–Fock's energies, which are often too deep. The rates depend strongly on those levels, so they're rougher than the peak. It's the total over all the ions that a collision gives, but leaves out excitation followed by autoionisation. Orbitals of like energies are listed together. Atoms beyond Ne have that basis uncontracted, and SBKJC core potentials, after Huo and Kim (Chem. Phys. Lett. 319, 576). Ionisation from those cores is left out.", "on_G₀W₀'s_levels": "The same sum, on ωB97X-D3(BJ)'s orbitals in that basis, with their binding energies from PySCF's G₀W₀ (density-fitted, by analytic continuation), and with no level moved. Each estimates a band of the photoelectron spectrum, without spin–orbit coupling, though beyond about 20 eV a real band often breaks up into satellites. Levels that DFT puts deeper than 40 eV only keep DFT's energies, and are marked so. A level's make-up is Löwdin's, in the free atoms' orbitals.", "dipole_and_polarisability": "ωB97M-V without its VV10 term, in PySCF, with all electrons in x2c-TZVPPall and diffuse functions. The polarisability is the electronic part alone, from the dipole in small static fields."}, "checks_against_measurements": ["On 1 measured peak cross section of a transition metal's compound, BEB on Hartree–Fock's levels is off by 0.30 Å² (2.0%), but that is too few to judge. BEB on G₀W₀'s levels is off by 9.7%.", "The rates, and the cross sections away from the peak, aren't checked.", "On 23 measured first photoelectron bands of transition metals' compounds (mostly closed shells), G₀W₀ is off by a mean of 0.25 eV (2.6%) and at most 0.7 eV, which passes the limit of 5% that was set beforehand. Their deeper levels aren't checked.", "On 16 measured polarisabilities (of hydrides, halides, three metallocenes and OsO4), ωB97M-V is off by a mean of 0.31 Å³ (3.6%), which passes the limit of 6% that was set beforehand, as do its trends. It had no case like this one, so this counts as unchecked."], "vertical_ionisation_energy_eV": {"ωB97M-V": 7.3, "PBE0-D3(BJ)": 7.08, "r²SCAN-D4": 6.85, "B2GP-PLYP-D3(BJ)": 7.28}, "Hartree–Fock_orbitals_[binding_eV,kinetic_eV,electrons]": [[8.7, 46.5, 2], [9.2, 37.2, 2], [10.3, 75.8, 2, "moved to the ionisation energy"], [10.4, 67.2, 2], [11.0, 59.0, 2], [11.5, 60.0, 2], [12.2, 56.4, 2], [12.5, 58.7, 2], [13.4, 53.3, 2], [13.7, 48.5, 2], [14.3, 46.2, 2], [14.4, 40.2, 4], [14.8, 33.0, 4], [14.9, 46.1, 2], [15.3, 30.1, 4], [15.5, 38.8, 2], [16.1, 30.9, 2], [16.1, 34.1, 2], [16.3, 47.7, 4], [16.5, 37.9, 2], [16.6, 33.0, 2], [17.2, 48.2, 4], [17.6, 54.8, 2], [18.0, 37.1, 4], [18.6, 49.6, 4], [19.4, 54.6, 2], [20.4, 52.5, 2], [21.5, 68.2, 2], [21.9, 47.1, 4], [25.9, 37.6, 4], [27.5, 40.1, 4], [28.8, 44.6, 4], [37.3, 70.3, 8], [40.3, 77.0, 2], [60.2, 59.8, 6], [87.6, 37.2, 2], [306.8, 435.9, 22], [559.5, 794.4, 10]], "BEB_cross_section_Å²": {"8 eV": 0.102, "10 eV": 0.704, "12 eV": 1.79, "15 eV": 4.08, "20 eV": 10.5, "30 eV": 21.6, "50 eV": 31.8, "70 eV": 34.8, "100 eV": 35.0, "200 eV": 29.0, "500 eV": 17.6, "1000 eV": 10.8}, "its_peak": {"eV": 84, "Å²": 35.3}, "BEB_rate_coefficient_for_Maxwellian_electrons_m³_per_s": {"kT = 2 eV": {"value": 1e-15, "with_the_methods'_highest_and_lowest_ionisation_energies": [1e-15, 1.2e-15]}, "kT = 3 eV": {"value": 6.8e-15, "with_the_methods'_highest_and_lowest_ionisation_energies": [6.8e-15, 7.3e-15]}, "kT = 5 eV": {"value": 4.1e-14, "with_the_methods'_highest_and_lowest_ionisation_energies": [4.1e-14, 4.2e-14]}, "kT = 10 eV": {"value": 2.2e-13, "with_the_methods'_highest_and_lowest_ionisation_energies": [2.2e-13, 2.2e-13]}}, "on_G₀W₀'s_levels": {"G₀W₀_levels_[binding_eV,kinetic_eV,electrons,make-up]": [[7.5, 74.5, 2, "74% Ru 4d"], [7.9, 57.3, 2, "39% O 2p, 37% C 2p"], [8.6, 65.6, 2, "62% Ru 4d, 22% O 2p"], [8.8, 42.0, 2, "59% C 2p, 30% O 2p"], [9.4, 53.0, 2, "44% Ru 4d, 35% C 2p"], [9.8, 62.9, 2, "62% O 2p, 27% C 2p"], [10.7, 60.5, 4, "57% O 2p, 26% C 2p"], [11.5, 55.1, 2, "51% O 2p, 21% C 2p"], [12.3, 49.3, 2, "56% O 2p, 29% C 2p"], [12.7, 48.1, 2, "51% O 2p, 25% C 2p"], [13.1, 40.7, 4, "40% C 2p, 34% O 2p"], [13.5, 48.5, 2, "43% C 2p, 31% O 2p"], [13.7, 35.0, 4, "55% C 2p, 32% H 1s"], [14.1, 33.6, 2, "55% C 2p, 32% H 1s"], [14.2, 38.1, 2, "49% C 2p, 26% H 1s"], [14.3, 30.0, 2, "56% C 2p, 36% H 1s"], [14.3, 48.9, 2, "50% C 2p, 36% O 2p"], [14.6, 44.2, 2, "51% C 2p, 34% O 2p"], [14.8, 37.1, 2, "52% C 2p, 28% O 2p"], [14.9, 31.2, 2, "57% C 2p, 22% H 1s"], [15.0, 45.8, 4, "48% O 2p, 40% C 2p"], [15.0, 50.1, 2, "33% C 2p, 25% O 2p"], [15.3, 40.1, 4, "47% C 2p, 33% O 2p"], [16.1, 36.0, 4, "55% C 2p"], [16.4, 50.2, 4, "43% O 2p, 38% C 2p"], [17.1, 55.3, 2, "36% O 2p, 22% C 2p"], [17.9, 54.2, 2, "46% O 2p"], [18.2, 66.0, 2, "41% O 2p, 25% C 2s"], [19.2, 47.5, 4, "38% C 2p, 27% C 2s"], [22.5, 38.6, 4, "44% C 2s, 30% C 2p"], [23.8, 41.1, 4, "48% C 2s, 22% C 2p"], [24.5, 45.6, 4, "54% C 2s, 22% C 2p"], [31.3, 71.0, 8, "57% O 2s"], [33.7, 78.0, 2, "57% O 2s"], [53.2, 60.1, 6, "98% Ru 4p", "DFT's"], [76.7, 37.5, 2, "96% Ru 4s", "DFT's"], [280.6, 435.4, 22, "99% C 1s", "DFT's"], [523.3, 793.8, 10, "100% O 1s", "DFT's"]], "BEB_cross_section_Å²": {"8 eV": 0.0821, "10 eV": 1.12, "12 eV": 2.87, "15 eV": 6.45, "20 eV": 15.1, "30 eV": 27.9, "50 eV": 39.0, "70 eV": 41.8, "100 eV": 41.4, "200 eV": 33.8, "500 eV": 20.3, "1000 eV": 12.4}, "its_peak": {"eV": 80, "Å²": 42.1}, "BEB_rate_coefficient_for_Maxwellian_electrons_m³_per_s": {"kT = 2 eV": 1.6e-15, "kT = 3 eV": 1e-14, "kT = 5 eV": 5.8e-14, "kT = 10 eV": 2.9e-13}, "agreement": "Its first level, at 7.53 eV, is 3% above ωB97M-V's vertical ionisation energy. Its peak is 19% above that on Hartree–Fock's levels, and its rate at kT = 3 eV is 50% above theirs."}, "in_ωB97M-V": {"dipole_moment_D": 1.73, "mean_polarisability_Å³": 28.9}, "atoms_in_ωB97X-D3(BJ)_Å": "Ru 0.000 0.000 0.000; C -1.643 -3.957 -0.409; C -1.569 -2.449 -0.404; O -0.460 -1.979 0.009; C -2.686 -1.702 -0.821; C -2.821 -0.302 -0.757; C -4.145 0.330 -1.112; O -1.920 0.525 -0.404; H -0.852 -4.351 -1.066; H -2.619 -4.330 -0.747; H -1.438 -4.330 0.606; H -3.558 -2.265 -1.152; H -4.906 -0.411 -1.391; H -3.993 1.032 -1.946; H -4.503 0.917 -0.253; C 4.019 -0.338 1.506; C 2.727 0.296 1.046; O 1.803 -0.534 0.771; C 2.635 1.699 0.974; C 1.476 2.443 0.689; C 1.519 3.949 0.793; O 0.342 1.971 0.354; H 4.787 0.405 1.757; H 3.815 -0.968 2.384; H 4.394 -0.999 0.710; H 3.529 2.264 1.240; H 2.503 4.322 1.105; H 1.254 4.382 -0.184; H 0.755 4.279 1.513; C 0.542 0.037 -1.688; O 0.893 0.060 -2.786", "run_times": ["ωB97X-D3(BJ) relaxations of a neutral species, with its vibrations, and its single points in four functionals and with spin–orbit coupling, and its ions at that structure, its Hartree–Fock orbitals and its dipole in small fields, in PySCF (31 atoms): 2,564 s on 32 vCPUs (AMD EPYC).", "ωB97X-D3(BJ) single points of a neutral and its cation, with the neutral's Hartree–Fock orbitals and G0W0 levels, in PySCF (31 atoms): 1,376 s on 32 vCPUs (AMD EPYC)."]}